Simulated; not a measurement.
{"formula": "Ba6AuZn2", "space_group": "C2/m", "property": "magnetic ground state among collinear orders", "method": {"name": "r²SCAN", "program": "dft", "known_error": "On metals with no moment on V to Ni or in an f shell in our tests, it told rightly whether a magnet has a net moment or is an antiferromagnet in 4 of 7, gave moments to 7 of 18 that have no magnetic order, and made weak magnets' moments several times too large. Its competing phases and elements may have used any of our builds. Put on one zero, their energies agreed within 0.13 meV per atom in nine of ten, but about one magnetic run in fifty ended in another state."}, "notes": ["The moments are spins alone, and a site's is that within a sphere whose radius is about 0.4 of its atom's shortest bond.", "A label such as Ba16 counts that element's sites, in the structure's order.", "The values with spin–orbit coupling rest on a further run, with no atom moved and the spins started along c. All the others leave it out."], "structure": {"cell": {"a": 16.356, "b": 11.66, "c": 33.47, "beta": 90.78}, "sites": [["Ba", "4i", 0.0502, 0, 0.3889], ["Ba", "4i", 0.0514, 0, 0.891], ["Ba", "4i", 0.2294, 0, 0.477], ["Ba", "4i", 0.2293, 0, 0.7867], ["Ba", "4i", 0.2307, 0, 0.9794], ["Ba", "4i", 0.2331, 0, 0.2848], ["Ba", "4i", 0.438, 0, 0.3773], ["Ba", "4i", 0.4448, 0, 0.8826], ["Ba", "8j", 0.086, 0.2975, 0.2962], ["Ba", "8j", 0.0875, 0.2316, 0.5411], ["Ba", "8j", 0.0889, 0.233, 0.0401], ["Ba", "8j", 0.0886, 0.3011, 0.7928], ["Ba", "8j", 0.1495, 0.1745, 0.1694], ["Ba", "8j", 0.1515, 0.178, 0.6716], ["Ba", "8j", 0.1667, 0.3317, 0.9155], ["Ba", "8j", 0.1676, 0.3337, 0.4172], ["Au", "2a", 0, 0, 0], ["Au", "2c", 0, 0, 0.5], ["Au", "4i", 0.1644, 0, 0.088], ["Au", "4i", 0.1641, 0, 0.5901], ["Au", "4i", 0.4368, 0, 0.2806], ["Zn", "4i", 0.0016, 0, 0.7154], ["Zn", "4i", 0.005, 0, 0.7868], ["Zn", "4i", 0.4418, 0, 0.5207], ["Zn", "4i", 0.4446, 0, 0.0227], ["Zn", "8j", 0.2431, 0.3926, 0.1186], ["Zn", "8j", 0.2496, 0.1098, 0.3795]], "relaxed_in": "r²SCAN", "starting_structure": "a calculated one from the Alexandria database"}, "values": {"magnetic_order": "ferrimagnetic", "kind_of_order_is_decided_in_this_method": false, "net_moment_μB_per_formula_unit": 0.21, "magnetisation_T": 0.006, "site_moments_μB": {"Ba16": -0.03, "Ba7": -0.05, "Ba8": 0.07, "Ba6": 0.03, "Ba4": 0.05, "Au3": -0.04, "Au2": 0.03, "Au1": -0.04, "Zn6": 0.04}, "spin_polarisation_at_fermi_level_percent": -1, "with_spin_orbit": {"net_spin_moment_μB_per_formula_unit": 0.57}, "without_it_on_the_same_k_points": {"net_spin_moment_μB_per_formula_unit": 0.62}}, "ground_state": {"method": "r²SCAN", "program": "dft", "energy_above_hull_meV_per_atom": 54}, "notes_on_the_results": {"notes": ["The polarisation is averaged over about 0.1 eV, and is negative since it favours the minority spin.", "The crystal's relaxation began in space group Immm with 18 atoms in the primitive cell, and didn't keep that symmetry.", "The magnetic order is undecided, since a rougher run with opposed spins, which are slight within the atomic spheres, ended near or below parallel spins and wasn't followed up. The values are for the lowest of the other states. Spins are parallel out to 3.96 Å, and opposed in all of the Zn3–Zn6 pairs at 5.78 Å and in none of the Au2–Zn6 pairs at 5.92 Å. DFT often gives a metal weak moments that the real one lacks, so this one's may not be real.", "This is the lowest state, but for one that is told of below, found from 15 collinear starts. With the two compared states relaxed and with the full k-points, the best other state whose large spins aren't parallel lies 110 meV per magnetic atom higher. Most of the moment lies outside the spheres of the atoms that count as magnetic, so these energies aren't couplings between those atoms' spins. One rougher run, whose opposed spins are slight within the atomic spheres, ended 28 meV per magnetic atom below parallel spins, and isn't counted among the other states. So parallel spins may lead by less or not at all. The atoms that count as magnetic here are half of the Au and 3/8 of the Zn.", "Its states at the Fermi level have no value with spin–orbit coupling, since the ground state and the further runs with it and without it don't all have the same net moment, which may or may not be the coupling's doing."]}}